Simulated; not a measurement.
{"formula": "FeIn2S4", "space_group": "Fd-3m", "property": "effective masses", "method": {"name": "r²SCAN without spin–orbit coupling or phonons, as the bare bands' conductivity masses, averaged over each edge's carriers at 300 K", "program": "The DFT code and BoltzTraP2 26.3.1", "known_error": "We have no test on magnets, whose masses depend strongly on the functional."}, "notes": ["The distance to the next band is the least at one k-point, among the states within 0.1 eV of the edge.", "The masses are averaged over magnetic domains.", "Spin–orbit coupling on its heavy atoms can change the masses markedly.", "The moments are held in their order, which a real crystal may have lost at 300 K. Another order, even of nearly the same energy, can halve or double a heavy mass.", "The remaining notes are on the crystal's structure and ground state.", "r²SCAN can choose the wrong magnetic order, or give one to a crystal that really has none."], "caution": "Some of these results are doubtful; see the notes after them.", "values": {"electron_mass_mₑ": 1.4, "electron_density_of_states_mass_mₑ": 1.3, "effective_density_of_conduction_states_at_300_K_per_cm3": 3.7e+19, "distance_to_the_next_conduction_band_of_its_spin_eV": 0.08, "hole_mass_mₑ": 1.4, "hole_density_of_states_mass_mₑ": 1.8, "effective_density_of_valence_states_at_300_K_per_cm3": 6.1e+19, "distance_to_the_next_valence_band_of_its_spin_eV": 0.17}, "structure": {"origin_choice": 2, "cell": {"a": 10.64}, "sites": [["Fe", "8a", 0.125, 0.125, 0.125], ["In", "16d", 0.5, 0.5, 0.5], ["S", "32e", 0.2535, 0.2535, 0.2535]], "relaxed_in": "r²SCAN", "starting_structure": "a calculated one from the Alexandria database"}, "ground_state": {"method": "r²SCAN", "program": "dft", "energy_above_hull_meV_per_atom": 16, "magnetic_order": "antiferromagnetic"}, "notes_on_the_results": {"notes": ["The gap of these bands, 0.13 eV, is well under HSE06's, 1.63, but HSE06 can overstate the gaps of such compounds, so either may be the nearer.", "The real crystal may be a metal, without these band edges.", "The magnetic cell is twice as large as the crystal's primitive cell. That folds the bands, so the next band can be the same one, brought from another wavevector.", "The remaining notes are on the crystal's structure and ground state.", "In its magnetic order, a distortion strains the crystal by up to 1.0% and shifts atoms by up to 0.01 Å, which is averaged out in the structure that is given.", "Calculated moments can open a gap as narrow as this crystal's in one that is really a metal, as r²SCAN's do in TaSe₂, though a real gap may also be wider."]}, "run_times": {"this_property": ["r²SCAN single point with band energies, 5 runs (28 atoms, 72 k-points, spin-polarised): from 29 s (bands at 26 k-points) to 1.9 min (bands at 320 k-points) on 16 vCPUs (AMD EPYC), summing to 6.7 min.", "BoltzTraP2, band interpolation and Boltzmann transport (28 atoms, 14 bands, 261 irreducible k-points): 3 s on 4 vCPUs (AMD EPYC).", "Together these used 1.8 vCPU-hours."]}}